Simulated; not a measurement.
{"formula": "GeTeSe", "space_group": "P2_1/m", "property": "phonon spectrum", "method": {"name": "harmonic phonons by finite displacements in r²SCAN+rVV10", "program": "The DFT code for the forces and phonopy 4.13 for the interpolation, with our own scripts for the force constants and sums", "known_error": "In our tests on crystals that r²SCAN makes metals without moments, the entropy at 298 K was typically 2% from the measured one and at worst 13% too low (13 crystals), the highest optical frequency at Γ, without any longitudinal shift, typically 4% and at worst 14% (14), and the zone's boundary wasn't tested."}, "notes": ["The force constants are from frozen waves at 8 distinct wavevectors, on a superlattice that is at least 7 Å across. The softest waves were calculated again with more k-points.", "The electrons are smeared by 0.15 eV, which weakens any anomaly that comes from the Fermi surface.", "The sums over the modes are given whether or not the crystal survives to each temperature, and leave out anharmonicity, thermal expansion and the electrons' part.", "The k-points can move a metal's low modes far: in our tests a denser mesh raised one by half in one metal, and made a large imaginary one real in another.", "An instability that the Fermi surface causes between the calculated wavevectors could be missed, as could a weak one to a uniform strain.", "The Debye temperature is that of a Debye spectrum with the same mean frequency, and can lie far from the usual one, which rests on the sound waves.", "Wavevectors q are in the reciprocal axes of the conventional cell.", "The values leave out spin–orbit coupling.", "The remaining notes are on the crystal's structure and ground state.", "The ground state's two gaps alone don't show whether spin–orbit coupling has inverted the bands."], "caution": "Some of these results are doubtful; see the notes after them.", "structure": {"cell": {"a": 6.132, "b": 3.897, "c": 6.969, "beta": 104.24}, "sites": [["Ge", "2e", 0.0153, 0.25, 0.209], ["Te", "2e", 0.6765, 0.25, 0.5243], ["Se", "2e", 0.2391, 0.25, 0.9495]], "relaxed_in": "r²SCAN+rVV10", "starting_structure": "a calculated one from the Alexandria database"}, "values": {"has_imaginary_modes": false, "highest_frequency_cm-1": 234, "optical_frequencies_at_gamma_cm-1": [56, 64, 66, 77, 92, 94, 98, 133, 142, 149, 154, 176, 178, 220, 230], "frequencies_at_zone_boundary_cm-1": {"q = (1/2, 0, 0)": [18, 40, 47, 60, 61, 69, 71, 91, 100, 105, 133, 141, 153, 155, 169, 194, 219, 234], "q = (1/2, 0, 1/2)": [32, 34, 46, 57, 63, 73, 83, 87, 95, 100, 126, 145, 148, 149, 182, 190, 218, 223], "q = (0, 0, 1/2)": [34, 39, 46, 54, 54, 61, 85, 87, 94, 102, 134, 145, 149, 155, 172, 205, 220, 221], "q = (0, 1/2, 1/2)": [56, 56, 66, 66, 79, 79, 98, 98, 129, 129, 145, 145, 150, 150, 170, 170, 216, 216], "q = (1/2, 1/2, 1/2)": [56, 56, 67, 67, 74, 74, 92, 92, 130, 130, 143, 143, 155, 155, 171, 171, 217, 217], "q = (1/2, 1/2, 0)": [64, 64, 66, 66, 79, 79, 90, 90, 130, 130, 139, 139, 155, 155, 171, 171, 209, 209], "q = (0, 1/2, 0)": [64, 64, 69, 69, 77, 77, 94, 94, 126, 126, 134, 134, 156, 156, 177, 177, 212, 212]}, "dispersion_cm-1": {"(ζ, 0, 0)": {"ζ = 0": [0, 0, 0, 56, 64, 66, 77, 92, 94, 98, 133, 142, 149, 154, 176, 178, 220, 230], "ζ = 1/8*": [4, 17, 20, 51, 62, 69, 76, 94, 95, 97, 133, 143, 148, 154, 173, 182, 220, 231], "ζ = 1/4*": [9, 32, 37, 47, 61, 69, 75, 96, 98, 99, 134, 145, 148, 154, 171, 188, 219, 232], "ζ = 3/8*": [15, 40, 44, 55, 60, 67, 74, 93, 99, 103, 133, 142, 152, 155, 170, 192, 219, 234], "ζ = 1/2": [18, 40, 47, 60, 61, 69, 71, 91, 100, 105, 133, 141, 153, 155, 169, 194, 219, 234]}, "(0, ζ, 0)": {"ζ = 0": [0, 0, 0, 56, 64, 66, 77, 92, 94, 98, 133, 142, 149, 154, 176, 178, 220, 230], "ζ = 1/8*": [10, 17, 38, 56, 65, 69, 78, 87, 104, 110, 131, 149, 149, 152, 173, 180, 217, 225], "ζ = 1/4*": [25, 43, 49, 66, 68, 78, 82, 91, 119, 126, 128, 148, 153, 161, 163, 183, 213, 214], "ζ = 3/8*": [44, 58, 67, 70, 71, 81, 83, 102, 125, 129, 131, 139, 155, 159, 173, 179, 210, 212], "ζ = 1/2": [64, 64, 69, 69, 77, 77, 94, 94, 126, 126, 134, 134, 156, 156, 177, 177, 212, 212]}, "(0, 0, ζ)": {"ζ = 0": [0, 0, 0, 56, 64, 66, 77, 92, 94, 98, 133, 142, 149, 154, 176, 178, 220, 230], "ζ = 1/8*": [10, 15, 15, 55, 63, 68, 77, 91, 95, 97, 133, 143, 148, 154, 175, 183, 220, 229], "ζ = 1/4*": [20, 29, 30, 52, 61, 71, 75, 91, 96, 98, 133, 145, 147, 154, 174, 192, 220, 226], "ζ = 3/8*": [29, 39, 40, 50, 57, 66, 80, 90, 94, 101, 133, 145, 148, 155, 173, 202, 220, 223], "ζ = 1/2": [34, 39, 46, 54, 54, 61, 85, 87, 94, 102, 134, 145, 149, 155, 172, 205, 220, 221]}}, "density_of_states": {"bin_width_cm-1": 20, "percent_of_modes": [1, 4, 12, 18, 10, 5, 12, 16, 8, 4, 9, 2]}, "mean_frequency_cm-1": 118, "mean_frequency_by_element_cm-1": {"Ge": 132, "Te": 91, "Se": 131}, "debye_temperature_of_the_mean_frequency_K": 227, "widest_gap_cm-1": 0, "zero_point_energy_meV_per_atom": 22.0, "vibrational_free_energy_meV_per_atom": {"50 K": 21, "100 K": 14, "200 K": -13, "298 K": -52, "600 K": -216, "1000 K": -492}, "vibrational_entropy_J_per_K_mol_atoms": {"50 K": 7.4, "100 K": 18.2, "200 K": 33.2, "298 K": 42.7, "600 K": 59.8, "1000 K": 72.5}, "isochoric_heat_capacity_J_per_K_mol_atoms": {"50 K": 11.6, "100 K": 19.3, "200 K": 23.2, "298 K": 24.1, "600 K": 24.7, "1000 K": 24.9}, "isochoric_specific_heat_at_298_K_J_per_g_K": 0.259, "mean_on_site_force_constant_N_per_m": {"Ge": 90, "Te": 74, "Se": 95}, "rms_displacement_along_one_axis_at_298_K_Å": null, "rms_displacement_along_one_axis_at_0_K_Å": null, "rms_displacement_by_axis_at_298_K_Å": null}, "ground_state": {"method": "r²SCAN+rVV10", "program": "dft", "energy_above_hull_meV_per_atom": 76, "magnetic_order": "none"}, "notes_on_the_results": {"notes": ["No mode is imaginary at the wavevectors that were calculated. Between them the interpolation dips to 30i cm⁻¹ in a few modes, which is probably its own error. Calculated directly at q = (1/4, 0, −1/4), where it gave 30i, the lowest mode is 23 cm⁻¹.", "The zone's boundary is listed only where a wave doubles the cell. The softest mode there has 38% of its kinetic energy on Ge, 32% on Se and 30% on Te, and moves the atoms mostly along c. Ge moves furthest.", "The spectrum has no gap wider than 6 cm⁻¹.", "The displacements are unsettled and may be far off, and the sums at 50 to 200 K are less sure than the rest, since they rest on the longest waves, which the interpolation makes too soft.", "It's calculated as a metal, without LO–TO splitting, so if the real crystal has a gap, the top of each band of modes may be too low.", "The dispersion's lines are in the reciprocal axes of the conventional cell, and run from Γ up to the wave that doubles the primitive cell. A point with * is interpolated, which is least sure for the lowest branches, and can make a real mode imaginary. On a superlattice under 10 Å across, a low mode with * can be off by half or more, as one was in our test of HfVGe. Here the interpolation may well make the lowest modes too soft.", "The remaining notes are on the crystal's structure and ground state.", "The ground state's bands, in r²SCAN+rVV10, touch or overlap only slightly, and that functional can close a real gap."]}, "run_times": {"this_property": ["r²SCAN+rVV10 single point, 65 runs: from 11 s (6 atoms, 576 k-points) to 2.2 min (12 atoms, 672 k-points) on 16 vCPUs (AMD EPYC), summing to 53 min.", "phonopy, phonon spectrum and thermal properties from given force constants (6 atoms): 1 s on 4 vCPUs (Intel Xeon).", "phonopy, phonon density of states from given force constants (6 atoms): 1 s on 4 vCPUs (Intel Xeon).", "phonopy, phonon dispersion from given force constants (6 atoms): 1 s on 4 vCPUs (Intel Xeon).", "Together these used 14 vCPU-hours."]}}